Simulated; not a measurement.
{"formula": "Na2CuSi4O10", "space_group": "P-1", "property": "Bader charges", "method": {"name": "r²SCAN+U (U = 3 eV on Cu), with Bader's analysis of the density", "program": "our DFT code", "known_error": "In our tests on over 100 crystals, our DFT code's and VASP's mean charges of an element differed by 0.01 e in the median, and by about 0.3 e at most, in perchlorates, where our DFT code's match a calculation with all the electrons."}, "notes": ["Sites are numbered by element in the order of the structure's list, and are given only where an element's atoms differ by 0.05 e or more.", "A Bader charge is not an oxidation state: in a salt it's usually smaller, and in an alloy it also counts how the atoms share the space.", "Our own script averages the atoms' charges, and gives any maximum of the density on a bond between two like atoms of a non-metal or metalloid to those atoms.", "The remaining notes are on the crystal's structure and ground state.", "In our tests on ten oxides and oxychlorides of divalent Cu, the gap in r²SCAN with a U missed measured ones by 0.4 eV on average, and was from 1.0 too narrow to 0.4 too wide.", "r²SCAN+U can choose the wrong magnetic order, or give one to a crystal that really has none."], "caution": "The crystal's structure or ground state is in some doubt; see the notes after the results.", "structure": {"cell": {"a": 6.936, "b": 7.604, "c": 9.738, "alpha": 105.68, "beta": 98.63, "gamma": 115.1}, "sites": [["Na", "2i", 0.1864, 0.2762, 0.0241], ["Na", "2i", 0.1839, 0.6425, 0.4207], ["Cu", "2i", 0.3153, 0.362, 0.5734], ["Si", "2i", 0.0643, 0.8713, 0.7509], ["Si", "2i", 0.2752, 0.6457, 0.8535], ["Si", "2i", 0.3552, 0.1075, 0.2643], ["Si", "2i", 0.4554, 0.7485, 0.1917], ["O", "2i", 0.0356, 0.2772, 0.4197], ["O", "2i", 0.101, 0.0514, 0.1808], ["O", "2i", 0.1106, 0.7509, 0.8591], ["O", "2i", 0.1664, 0.4328, 0.7154], ["O", "2i", 0.2907, 0.093, 0.797], ["O", "2i", 0.319, 0.6133, 0.0124], ["O", "2i", 0.343, 0.8875, 0.2629], ["O", "2i", 0.4309, 0.582, 0.2662], ["O", "2i", 0.4619, 0.2803, 0.4284], ["O", "2i", 0.4854, 0.177, 0.1458]], "relaxed_in": "r²SCAN+U (U = 3 eV on Cu)", "starting_structure": "a measured one from the Crystallography Open Database"}, "values": {"mean_charges_e": {"Na": 0.9, "Cu": 1.28, "Si": 3.33, "O": -1.64}, "charges_of_unlike_sites_e": {"O1": -1.57, "O2": -1.7, "O3": -1.7, "O4": -1.54, "O5": -1.7, "O6": -1.7, "O7": -1.7, "O8": -1.55, "O9": -1.55, "O10": -1.7}, "mean_basin_volumes_Å3": {"Na": 8.9, "Cu": 11.6, "Si": 2.8, "O": 17.0}}, "ground_state": {"method": "r²SCAN+U", "program": "our DFT code", "energy_above_hull_meV_per_atom": 2, "magnetic_order": "antiferromagnetic", "kind_of_order_is_decided_in_this_method": false}, "notes_on_the_results": {"notes": ["The remaining notes are on the crystal's structure and ground state.", "The magnetic order is undecided, since the lowest states are too close to rank with confidence.", "The gap depends on the order: in r²SCAN+U and on the same k-points, another state, with a net moment of 1.0 μB per formula unit, has a gap that is 0.06 eV narrower."]}, "run_times": {"this_property": ["Our DFT code, r²SCAN+U single point with Bader charges (34 atoms, 100 k-points, spin-polarised): 2.2 min on 16 vCPUs (AMD EPYC)."]}}